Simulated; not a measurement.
{"formula": "YV6Sn4", "space_group": "R-3m", "property": "magnetic ordering temperature, exchange couplings and magnons", "method": {"name": "r²SCAN linear response, with a classical Monte Carlo", "program": "The DFT code and UppASD 6.0.2"}, "notes": ["The spins are turned slightly, with all the electrons free to relax, and the energy is mapped on E = −Σ J e·e over pairs of unit vectors, so a positive J favours parallel spins.", "The response is on a k-mesh of 450 points, with 122 empty bands and a smearing of 0.1 eV.", "The model leaves out anisotropy, which can hold a collinear order against a small gain.", "The Curie–Weiss temperature is much rougher than an ordering temperature, and can have the wrong sign where couplings compete.", "A coupling's neighbours are the number of such pairs that an atom of its first site has, on average.", "The values leave out spin–orbit coupling.", "The remaining notes are on the crystal's structure and ground state.", "r²SCAN can give a metal moments that are too large, or that the real one lacks, and can choose the wrong order."], "caution": "Some of these results are doubtful; see the notes after them.", "structure": {"cell": {"a": 5.574, "c": 22.106}, "sites": [["Y", "3a", 0, 0, 0], ["V", "18h", 0.1514, 0.8486, 0.4393], ["Sn", "6c", 0, 0, 0.1315], ["Sn", "6c", 0, 0, 0.3292]], "relaxed_in": "r²SCAN", "starting_structure": "a calculated one from the Open Quantum Materials Database"}, "values": {"neel_temperature_K": null, "mean_field_temperature_K": null, "curie_weiss_temperature_K": 3610, "model_keeps_the_order": false, "magnon_bandwidth_meV": null, "mean_spins_with_what_they_induce_μB": {"V": 1.8}, "chief_couplings": [{"pair": "V–V", "distance_Å": 2.53, "neighbours": 1, "spins": "opposed", "J_meV": 74.0}, {"pair": "V–V", "distance_Å": 3.05, "neighbours": 1, "spins": "opposed", "J_meV": 30.4}, {"pair": "V–V", "distance_Å": 3.05, "neighbours": 1, "spins": "opposed", "J_meV": -26.5}, {"pair": "V–V", "distance_Å": 3.97, "neighbours": 1, "spins": "parallel", "J_meV": 61.3}, {"pair": "V–V", "distance_Å": 4.31, "neighbours": 1, "spins": "parallel", "J_meV": 23.7}, {"pair": "V–V", "distance_Å": 4.31, "neighbours": 1, "spins": "parallel", "J_meV": 13.3}, {"pair": "V–V", "distance_Å": 4.7, "neighbours": 1, "spins": "parallel", "J_meV": 41.6}, {"pair": "V–V", "distance_Å": 4.83, "neighbours": 2, "spins": "opposed", "J_meV": 71.2}, {"pair": "V–V", "distance_Å": 5.57, "neighbours": 2, "spins": "parallel", "J_meV": 93.6}, {"pair": "V–V", "distance_Å": 5.57, "neighbours": 4, "spins": "parallel", "J_meV": 11.5}, {"pair": "V–V", "distance_Å": 7.09, "neighbours": 1, "spins": "parallel", "J_meV": 37.8}, {"pair": "V–V", "distance_Å": 7.09, "neighbours": 1, "spins": "parallel", "J_meV": 1.7}]}, "ground_state": {"method": "r²SCAN", "program": "dft", "energy_above_hull_meV_per_atom": 35, "magnetic_order": "antiferromagnetic", "kind_of_order_is_decided_in_this_method": false}, "notes_on_the_results": {"notes": ["With all its spins parallel, the crystal lies 53 meV per spin above this order in r²SCAN, which is far more than in the model. So its spins don't follow the model, and none of these values can be relied on.", "In this calculation it is a metal.", "All of one atom's couplings add up to: V +45.7 meV. In such a sum each counts as positive where it favours this order. The model fades them out between 7 and 14 Å, and each sum is of the faded ones, though the chief couplings are given whole. Couplings that aren't listed change these sums markedly. Pairs that the crystal's symmetry relates have different couplings in this order, which no Heisenberg model on a rigid lattice would give. One cause may be that the order strains the cell, so that the pairs' lengths differ from those listed by up to 0.10 Å. The couplings are therefore averaged, and then add up to: V +45.3 meV. In the model, parallel spins lie 444 meV per spin below this order, with the structure held.", "Cooled in UppASD, the model ends in another collinear order, 440 meV per spin below this order. That gain is 95.1% of the cooled state's energy. In that state the V–V pairs at 2.53 Å that are opposed in this order have a mean cosine of +1.00, and the V–V pairs at 4.83 Å that are opposed in this order have a mean cosine of +1.00. That is for the averaged couplings. With those that were calculated, a small turn lowers this order's energy markedly, so a canted state or another order may lie lower.", "In a classical Monte Carlo (UppASD) the cooled state orders at 3200 K, against 3610 K in mean field. Since that state isn't the collinear order that was calculated, neither of its temperatures is given as a value. Couplings from small turns may not hold so far from the calculated order, so they suggest only that turning some spins would lower it.", "The remaining notes are on the crystal's structure and ground state.", "The magnetic order is undecided, since the lowest states are too close to rank with confidence.", "In its magnetic order, a distortion strains the crystal by up to 1.0% and shifts atoms by up to 0.08 Å, which is averaged out in the structure that is given."]}, "run_times": {"this_property": ["r²SCAN single point (11 atoms, 75 k-points, spin-polarised, light settings): 6 s on 16 vCPUs (Intel Xeon).", "r²SCAN single point with exchange couplings (11 atoms, 450 k-points, spin-polarised): 1.9 h on 16 vCPUs (Intel Xeon).", "UppASD, classical Heisenberg Monte Carlo temperature scan with the model's ground state (4 spins and 454 couplings per cell, supercells of some thousands of spins): 49 s on 16 vCPUs (AMD EPYC).", "Together these used 30 vCPU-hours."]}}